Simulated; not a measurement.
{"material": "amorphous Si₁O₁.₇₁N₀.₁₉ on Ge", "family": "amorphous insulators on silicon, germanium and other cubic channels", "design": {"channel": "Ge", "host": "Si", "guest": null, "share": 0.4, "nitrogen": 0.1}, "what": "one periodic stack of amorphous Si₁O₁.₇₁N₀.₁₉ and Ge(001), with two interfaces", "formula": "Ge88N12O98Si50", "method": "A stack is periodic, with two abrupt interfaces on Ge(001), and has no native oxide, interlayer, hydrogen or fixed charge. The insulator has just enough extra anions to take the electrons of the faces' cut bonds. The insulator was melted and quenched between the faces by the learned potential PET-MAD, with every mass set to 25 u, under restraints that keep the channel whole, its back bonds free of anions, the anions apart and the film unpolarised. Then r²SCAN relaxed it for up to about eight steps at one k-point, with the channel's inner planes held, and lined up the two sides by the potentials at their atoms. The insulator's edges are medians over 6 cells of the glass alone, which PET-MAD quenched and r²SCAN relaxed. They are from PBE0 with 1/ε∞ of exact exchange, in one snapshot of PET-MAD's zero-point and 300 K vibrations. The channel's edges are HSE06's at r²SCAN's lattice, with the valence edge raised as spin–orbit coupling raises r²SCAN's. The code is our DFT code, but for the channel's lattice and spin–orbit shift and the glass's ε∞, which are VASP's.", "check_against_measurements": {"summary": "This method failed its check, against internal photoemission from one group on 12 channels and photoemission from seven groups on silicon. Between channels, a change in the insulator's conduction edge over the channel's valence edge was 0.68 eV off (root mean square), where 0.5 was allowed and predicting no change gives 0.70. A change of insulator was 0.69 eV off for electrons, against 0.64, and 0.87 for holes, against 0.92. Without silica, both were about twice as far off as predicting no change. Against internal photoemission, the conduction edges of insulators other than silica lay 0.5 eV too low on silicon, on average, and 0.5 eV too high on germanium. Barriers for holes were 0.7 eV too high on average, and Al₂O₃'s and HfO₂'s on silicon 0.9 to 2.3 eV too high. Nine of the alloy channels weren't compared, SiGe among them. The channel's gap, which the barrier for electrons subtracts, is unchecked, as are the density, the permittivity and the bonds.", "properties": {}}, "caveats": ["The potential feels no long-range field, and it sets where the ions near the interface end up, and so the interface's dipole. Melting eight pairs again in r²SCAN moved their mean barriers by up to 0.7 eV, and the standard errors leave that out.", "A stack has a gap if r²SCAN gives it over 0.3 eV at its one k-point. The others are averaged in, and the mean is unsound if they are the majority.", "By our own rule, a cell is partly crystallised if its cations' strongest Bragg peak is over half a perfect crystal's. Glassy ones have 0.15 to 0.4 of it, and some lie between.", "The hybrid's gaps of these glasses can miss those of real films by about 2 eV either way. Silica's is 9.9 eV against a measured 8.9 (Afanas'ev and Stesmans, 2000)."], "this_stack": {"electron_barrier_ev": null, "hole_barrier_ev": null, "r2scan_gap_at_one_k_point_ev": 0.165}, "mean_of_all_stacks": {"electron_barrier_ev": null, "hole_barrier_ev": null, "percent_with_a_gap": 40.0}, "partly_crystallised": false, "strongest_bragg_peak_of_the_cations": 0.159, "mean_atom_of_the_channel_faces": {"bonds_to_insulator_anions": 1.875, "bonds_to_insulator_cations": 0.0, "bonds_along_the_face": 0.125, "share_with_under_four_bonds": 0.062}, "largest_force_left_ev_angstrom": 0.103, "quench_ps": 13.8, "structure_from_learned_potential": {"lattice_angstrom": [[11.361, 0.0, 0.0], [0.0, 11.361, 0.0], [0.0, 0.0, 32.532]], "sites_fractional": [["Ge", 0.9794, 0.989, 0.4347], ["Ge", 0.2472, 0.2732, 0.4373], ["Ge", 0.9639, 0.4568, 0.4405], ["Ge", 0.2808, 0.7295, 0.4469], ["Ge", 0.5479, 0.0709, 0.4415], ["Ge", 0.7506, 0.2557, 0.4314], ["Ge", 0.5663, 0.5389, 0.4463], ["Ge", 0.7601, 0.783, 0.4347], ["Ge", 0.1068, 0.3688, 0.3904], ["Ge", 0.3852, 0.1423, 0.3957], ["Ge", 0.1393, 0.8688, 0.402], ["Ge", 0.3936, 0.6044, 0.3981], ["Ge", 0.6213, 0.3875, 0.3928], ["Ge", 0.8725, 0.1251, 0.3891], ["Ge", 0.6131, 0.8934, 0.3949], ["Ge", 0.8702, 0.6211, 0.3984], ["Ge", 0.9956, 0.2443, 0.3461], ["Ge", 0.2549, 0.0024, 0.3543], ["Ge", 0.0054, 0.749, 0.3545], ["Ge", 0.2483, 0.499, 0.3518], ["Ge", 0.5036, 0.2583, 0.3487], ["Ge", 0.7466, 0.9982, 0.3485], ["Ge", 0.4971, 0.7498, 0.3523], ["Ge", 0.7519, 0.5036, 0.3497], ["Ge", 0.125, 0.125, 0.3056], ["Ge", 0.375, 0.375, 0.3056], ["Ge", 0.125, 0.625, 0.3056], ["Ge", 0.375, 0.875, 0.3056], ["Ge", 0.625, 0.125, 0.3056], ["Ge", 0.875, 0.375, 0.3056], ["Ge", 0.625, 0.625, 0.3056], ["Ge", 0.875, 0.875, 0.3056], ["Ge", 0.0, 0.0, 0.2619], ["Ge", 0.25, 0.25, 0.2619], ["Ge", 0.0, 0.5, 0.2619], ["Ge", 0.25, 0.75, 0.2619], ["Ge", 0.5, 0.0, 0.2619], ["Ge", 0.75, 0.25, 0.2619], ["Ge", 0.5, 0.5, 0.2619], ["Ge", 0.75, 0.75, 0.2619], ["Ge", 0.125, 0.375, 0.2183], ["Ge", 0.375, 0.125, 0.2183], ["Ge", 0.125, 0.875, 0.2183], ["Ge", 0.375, 0.625, 0.2183], ["Ge", 0.625, 0.375, 0.2183], ["Ge", 0.875, 0.125, 0.2183], ["Ge", 0.625, 0.875, 0.2183], ["Ge", 0.875, 0.625, 0.2183], ["Ge", 0.0, 0.25, 0.1746], ["Ge", 0.25, 0.0, 0.1746], ["Ge", 0.0, 0.75, 0.1746], ["Ge", 0.25, 0.5, 0.1746], ["Ge", 0.5, 0.25, 0.1746], ["Ge", 0.75, 0.0, 0.1746], ["Ge", 0.5, 0.75, 0.1746], ["Ge", 0.75, 0.5, 0.1746], ["Ge", 0.125, 0.125, 0.131], ["Ge", 0.375, 0.375, 0.131], ["Ge", 0.125, 0.625, 0.131], ["Ge", 0.375, 0.875, 0.131], ["Ge", 0.625, 0.125, 0.131], ["Ge", 0.875, 0.375, 0.131], ["Ge", 0.625, 0.625, 0.131], ["Ge", 0.875, 0.875, 0.131], ["Ge", 0.007, 0.9929, 0.0877], ["Ge", 0.2593, 0.2473, 0.0825], ["Ge", 0.0024, 0.4978, 0.0888], ["Ge", 0.2569, 0.7522, 0.0858], ["Ge", 0.4969, 0.0027, 0.0855], ["Ge", 0.7468, 0.2505, 0.0879], ["Ge", 0.4846, 0.5128, 0.0885], ["Ge", 0.7539, 0.7486, 0.0917], ["Ge", 0.1294, 0.3861, 0.0419], ["Ge", 0.3839, 0.1171, 0.0327], ["Ge", 0.1443, 0.8845, 0.0414], ["Ge", 0.3835, 0.6405, 0.0357], ["Ge", 0.613, 0.3865, 0.0513], ["Ge", 0.8755, 0.1159, 0.0485], ["Ge", 0.6305, 0.8678, 0.0503], ["Ge", 0.8893, 0.64, 0.05], ["Ge", 0.0091, 0.236, 0.0086], ["Ge", 0.2993, 0.9458, 0.9815], ["Ge", 0.0455, 0.7195, 0.0061], ["Ge", 0.1984, 0.5603, 0.0006], ["Ge", 0.5322, 0.2631, 0.9958], ["Ge", 0.762, 0.9738, 0.0062], ["Ge", 0.5692, 0.7404, 0.9923], ["Ge", 0.7412, 0.5253, 0.0172], ["Si", 0.2136, 0.9038, 0.6485], ["O", 0.4912, 0.8165, 0.8701], ["O", 0.8607, 0.9119, 0.5312], ["Si", 0.5861, 0.9805, 0.6615], ["Si", 0.2564, 0.635, 0.6642], ["Si", 0.6797, 0.1041, 0.8698], ["O", 0.7145, 0.0208, 0.6775], ["Si", 0.7972, 0.3201, 0.961], ["O", 0.6642, 0.5624, 0.5452], ["O", 0.8216, 0.229, 0.6954], ["O", 0.8571, 0.4511, 0.5449], ["Si", 0.7204, 0.6468, 0.7396], ["O", 0.4098, 0.5753, 0.7674], ["Si", 0.8545, 0.1661, 0.5957], ["O", 0.4518, 0.0427, 0.4831], ["O", 0.9409, 0.0409, 0.6979], ["O", 0.3162, 0.786, 0.9753], ["O", 0.6795, 0.8005, 0.5643], ["Si", 0.2238, 0.3407, 0.8044], ["O", 0.8934, 0.0459, 0.6201], ["O", 0.2413, 0.6297, 0.488], ["N", 0.0494, 0.4842, 0.4878], ["O", 0.1801, 0.3661, 0.6137], ["Si", 0.3817, 0.3139, 0.9109], ["Si", 0.3149, 0.6758, 0.7538], ["O", 0.4395, 0.2529, 0.7148], ["O", 0.4496, 0.646, 0.9266], ["Si", 0.9208, 0.8767, 0.841], ["N", 0.0546, 0.1482, 0.9044], ["O", 0.2535, 0.9656, 0.6057], ["O", 0.7308, 0.5926, 0.6932], ["Si", 0.6193, 0.3288, 0.6098], ["O", 0.8389, 0.9065, 0.7984], ["Si", 0.4238, 0.524, 0.8135], ["O", 0.1796, 0.9189, 0.7624], ["O", 0.2598, 0.591, 0.5822], ["N", 0.1997, 0.6854, 0.7887], ["O", 0.5833, 0.0439, 0.9002], ["Si", 0.5614, 0.4656, 0.5397], ["N", 0.5519, 0.4554, 0.8271], ["O", 0.7836, 0.4613, 0.849], ["O", 0.2714, 0.9632, 0.6893], ["Si", 0.2041, 0.4918, 0.4888], ["Si", 0.3955, 0.1958, 0.7579], ["N", 0.6651, 0.1563, 0.4617], ["O", 0.5207, 0.4573, 0.4922], ["O", 0.2673, 0.9702, 0.5248], ["O", 0.8988, 0.8696, 0.8936], ["O", 0.9421, 0.2643, 0.6184], ["Si", 0.5502, 0.8369, 0.5795], ["Si", 0.1811, 0.2713, 0.5307], ["O", 0.3768, 0.8232, 0.4744], ["O", 0.7067, 0.7815, 0.4858], ["O", 0.4598, 0.3244, 0.9526], ["Si", 0.9238, 0.8623, 0.9415], ["Si", 0.3619, 0.7734, 0.8554], ["O", 0.9093, 0.2606, 0.8543], ["O", 0.3775, 0.0538, 0.7534], ["Si", 0.5386, 0.3027, 0.8339], ["O", 0.1212, 0.146, 0.9875], ["O", 0.38, 0.5799, 0.6466], ["O", 0.1477, 0.5591, 0.8592], ["O", 0.1013, 0.1374, 0.6436], ["O", 0.0712, 0.9121, 0.6508], ["O", 0.6732, 0.0286, 0.8287], ["Si", 0.7885, 0.3299, 0.8663], ["Si", 0.1739, 0.831, 0.802], ["O", 0.2053, 0.983, 0.941], ["Si", 0.7777, 0.7986, 0.5286], ["N", 0.2153, 0.5863, 0.9443], ["O", 0.0064, 0.7501, 0.9542], ["O", 0.8449, 0.7179, 0.7476], ["O", 0.2953, 0.8664, 0.8269], ["O", 0.9895, 0.0559, 0.4837], ["O", 0.275, 0.4269, 0.451], ["O", 0.0502, 0.5157, 0.5719], ["O", 0.041, 0.2999, 0.5382], ["O", 0.1051, 0.3875, 0.9113], ["O", 0.8633, 0.7377, 0.8381], ["Si", 0.9451, 0.0245, 0.5296], ["Si", 0.564, 0.9664, 0.9412], ["Si", 0.798, 0.5736, 0.5614], ["O", 0.4961, 0.0872, 0.665], ["Si", 0.8403, 0.2972, 0.6523], ["O", 0.6385, 0.635, 0.874], ["O", 0.8324, 0.4384, 0.9863], ["N", 0.7281, 0.5945, 0.7901], ["O", 0.3923, 0.6386, 0.8412], ["Si", 0.3937, 0.9321, 0.5061], ["O", 0.4316, 0.9907, 0.9571], ["O", 0.4582, 0.505, 0.5705], ["O", 0.0573, 0.8364, 0.8284], ["O", 0.8578, 0.4326, 0.6633], ["O", 0.2065, 0.2116, 0.4858], ["O", 0.8671, 0.1347, 0.548], ["O", 0.2689, 0.2273, 0.9174], ["O", 0.9146, 0.2417, 0.9657], ["Si", 0.1934, 0.4975, 0.9016], ["Si", 0.9326, 0.1284, 0.8736], ["O", 0.683, 0.2531, 0.9796], ["O", 0.8056, 0.6007, 0.6108], ["O", 0.8587, 0.6836, 0.5381], ["O", 0.2535, 0.7693, 0.6486], ["O", 0.982, 0.985, 0.9582], ["O", 0.3253, 0.44, 0.8983], ["O", 0.764, 0.0796, 0.7532], ["O", 0.4802, 0.9007, 0.5433], ["Si", 0.3155, 0.6964, 0.9356], ["O", 0.5378, 0.8786, 0.691], ["Si", 0.6736, 0.5429, 0.8352], ["O", 0.6461, 0.0294, 0.9761], ["O", 0.4523, 0.2662, 0.8719], ["O", 0.1707, 0.2713, 0.8437], ["Si", 0.4351, 0.2131, 0.6666], ["O", 0.3373, 0.414, 0.8191], ["O", 0.0614, 0.001, 0.5579], ["O", 0.6121, 0.9082, 0.7672], ["O", 0.2664, 0.2481, 0.7702], ["O", 0.2387, 0.4058, 0.5284], ["N", 0.6684, 0.2479, 0.8526], ["N", 0.2204, 0.1766, 0.5699], ["O", 0.5905, 0.7012, 0.7369], ["O", 0.1386, 0.443, 0.7879], ["O", 0.654, 0.6128, 0.984], ["O", 0.5007, 0.2948, 0.6338], ["Si", 0.7585, 0.528, 0.6505], ["Si", 0.3021, 0.9407, 0.7373], ["Si", 0.147, 0.2591, 0.8926], ["Si", 0.5537, 0.7209, 0.9011], ["O", 0.1411, 0.5652, 0.6477], ["Si", 0.7245, 0.9786, 0.7861], ["O", 0.2747, 0.7638, 0.8948], ["O", 0.6475, 0.4547, 0.6325], ["O", 0.8165, 0.8561, 0.9757], ["Si", 0.0024, 0.0363, 0.6527], ["Si", 0.8084, 0.0895, 0.7065], ["O", 0.8922, 0.8632, 0.4446], ["O", 0.9803, 0.5888, 0.7978], ["Si", 0.3964, 0.6046, 0.5973], ["Si", 0.9956, 0.4354, 0.5351], ["O", 0.5786, 0.9286, 0.6159], ["O", 0.6019, 0.3414, 0.5604], ["Si", 0.8624, 0.6673, 0.7956], ["O", 0.254, 0.627, 0.7129], ["O", 0.8551, 0.352, 0.4578], ["O", 0.8039, 0.1023, 0.8958], ["Si", 0.1955, 0.2249, 0.6202], ["N", 0.7347, 0.2374, 0.6182], ["O", 0.4909, 0.2315, 0.7934], ["N", 0.591, 0.8149, 0.9417], ["O", 0.7783, 0.3548, 0.9148], ["Si", 0.5322, 0.8285, 0.7369], ["Si", 0.1157, 0.5715, 0.8091], ["O", 0.9568, 0.0237, 0.8431], ["Si", 0.1592, 0.5049, 0.6028], ["O", 0.3012, 0.2094, 0.6525], ["Si", 0.0924, 0.0673, 0.9461], ["Si", 0.2014, 0.0261, 0.5639], ["N", 0.3836, 0.8125, 0.7469], ["O", 0.4688, 0.7264, 0.5932]]}, "structure_after_r2scan": {"lattice_angstrom": [[11.361, 0.0, 0.0], [0.0, 11.361, 0.0], [0.0, 0.0, 32.532]], "sites_fractional": [["Ge", 0.9803, 0.9851, 0.4326], ["Ge", 0.2421, 0.2684, 0.4359], ["Ge", 0.9624, 0.4526, 0.4378], ["Ge", 0.2814, 0.7192, 0.4452], ["Ge", 0.5426, 0.0631, 0.4389], ["Ge", 0.749, 0.2504, 0.4287], ["Ge", 0.5677, 0.5337, 0.4506], ["Ge", 0.7592, 0.7765, 0.431], ["Ge", 0.106, 0.3653, 0.389], ["Ge", 0.3813, 0.1415, 0.395], ["Ge", 0.1403, 0.8633, 0.3997], ["Ge", 0.3961, 0.5972, 0.3957], ["Ge", 0.6137, 0.3897, 0.3919], ["Ge", 0.8737, 0.1209, 0.3868], ["Ge", 0.6113, 0.8876, 0.3937], ["Ge", 0.8695, 0.6162, 0.3963], ["Ge", 0.9937, 0.2434, 0.3449], ["Ge", 0.2542, 0.0006, 0.3534], ["Ge", 0.0032, 0.7471, 0.3534], ["Ge", 0.2473, 0.4969, 0.3511], ["Ge", 0.5021, 0.2555, 0.3485], ["Ge", 0.7434, 0.9951, 0.3481], ["Ge", 0.4948, 0.7471, 0.351], ["Ge", 0.7491, 0.4998, 0.3488], ["Ge", 0.125, 0.125, 0.3056], ["Ge", 0.375, 0.375, 0.3056], ["Ge", 0.125, 0.625, 0.3056], ["Ge", 0.375, 0.875, 0.3056], ["Ge", 0.625, 0.125, 0.3056], ["Ge", 0.875, 0.375, 0.3056], ["Ge", 0.625, 0.625, 0.3056], ["Ge", 0.875, 0.875, 0.3056], ["Ge", 0.0, 0.0, 0.2619], ["Ge", 0.25, 0.25, 0.2619], ["Ge", 0.0, 0.5, 0.2619], ["Ge", 0.25, 0.75, 0.2619], ["Ge", 0.5, 0.0, 0.2619], ["Ge", 0.75, 0.25, 0.2619], ["Ge", 0.5, 0.5, 0.2619], ["Ge", 0.75, 0.75, 0.2619], ["Ge", 0.125, 0.375, 0.2183], ["Ge", 0.375, 0.125, 0.2183], ["Ge", 0.125, 0.875, 0.2183], ["Ge", 0.375, 0.625, 0.2183], ["Ge", 0.625, 0.375, 0.2183], ["Ge", 0.875, 0.125, 0.2183], ["Ge", 0.625, 0.875, 0.2183], ["Ge", 0.875, 0.625, 0.2183], ["Ge", 0.0, 0.25, 0.1746], ["Ge", 0.25, 0.0, 0.1746], ["Ge", 0.0, 0.75, 0.1746], ["Ge", 0.25, 0.5, 0.1746], ["Ge", 0.5, 0.25, 0.1746], ["Ge", 0.75, 0.0, 0.1746], ["Ge", 0.5, 0.75, 0.1746], ["Ge", 0.75, 0.5, 0.1746], ["Ge", 0.125, 0.125, 0.131], ["Ge", 0.375, 0.375, 0.131], ["Ge", 0.125, 0.625, 0.131], ["Ge", 0.375, 0.875, 0.131], ["Ge", 0.625, 0.125, 0.131], ["Ge", 0.875, 0.375, 0.131], ["Ge", 0.625, 0.625, 0.131], ["Ge", 0.875, 0.875, 0.131], ["Ge", 0.0048, 0.9968, 0.0867], ["Ge", 0.2512, 0.2526, 0.0831], ["Ge", 0.9996, 0.4993, 0.0879], ["Ge", 0.2589, 0.7513, 0.085], ["Ge", 0.4965, 0.0017, 0.0859], ["Ge", 0.7472, 0.2477, 0.0876], ["Ge", 0.4832, 0.5117, 0.0878], ["Ge", 0.751, 0.7506, 0.0907], ["Ge", 0.1215, 0.384, 0.0395], ["Ge", 0.3855, 0.1303, 0.0366], ["Ge", 0.1416, 0.8816, 0.041], ["Ge", 0.3787, 0.6348, 0.0343], ["Ge", 0.6171, 0.3874, 0.0514], ["Ge", 0.8692, 0.1129, 0.0453], ["Ge", 0.6235, 0.8656, 0.0482], ["Ge", 0.8848, 0.6407, 0.0482], ["Ge", 0.0027, 0.2319, 0.0057], ["Ge", 0.2845, 0.9328, 0.9776], ["Ge", 0.0438, 0.7166, 0.0042], ["Ge", 0.1944, 0.5552, 0.9986], ["Ge", 0.5243, 0.2678, 0.9941], ["Ge", 0.7529, 0.9699, 0.0034], ["Ge", 0.5539, 0.736, 0.9915], ["Ge", 0.7379, 0.5274, 0.0137], ["Si", 0.2046, 0.8918, 0.6455], ["O", 0.478, 0.8101, 0.8679], ["O", 0.8543, 0.8998, 0.5261], ["Si", 0.5743, 0.9704, 0.6588], ["Si", 0.2461, 0.626, 0.6617], ["Si", 0.664, 0.0945, 0.867], ["O", 0.7, 0.0197, 0.674], ["Si", 0.7886, 0.3199, 0.9585], ["O", 0.6555, 0.5492, 0.5423], ["O", 0.8186, 0.2184, 0.693], ["O", 0.8495, 0.4414, 0.5414], ["Si", 0.7107, 0.6359, 0.7375], ["O", 0.3963, 0.5639, 0.7637], ["Si", 0.847, 0.1522, 0.5936], ["O", 0.4533, 0.0324, 0.4817], ["O", 0.9262, 0.0236, 0.6952], ["O", 0.3021, 0.7768, 0.9706], ["O", 0.6693, 0.789, 0.5595], ["Si", 0.2117, 0.3333, 0.8006], ["O", 0.8864, 0.0306, 0.6168], ["O", 0.2382, 0.6217, 0.4859], ["N", 0.0453, 0.4775, 0.4854], ["O", 0.1657, 0.3549, 0.6105], ["Si", 0.3699, 0.3061, 0.9077], ["Si", 0.3027, 0.6667, 0.7513], ["O", 0.432, 0.2378, 0.7113], ["O", 0.4383, 0.6387, 0.9238], ["Si", 0.9102, 0.8707, 0.8384], ["N", 0.0425, 0.1405, 0.901], ["O", 0.2444, 0.9541, 0.6025], ["O", 0.7268, 0.5772, 0.6918], ["Si", 0.6132, 0.3141, 0.6087], ["O", 0.8282, 0.901, 0.7957], ["Si", 0.4118, 0.5154, 0.8102], ["O", 0.1684, 0.9089, 0.7589], ["O", 0.253, 0.577, 0.5793], ["N", 0.1874, 0.6774, 0.786], ["O", 0.5656, 0.0381, 0.8983], ["Si", 0.5539, 0.4498, 0.5393], ["N", 0.5399, 0.4473, 0.824], ["O", 0.7691, 0.4538, 0.8481], ["O", 0.262, 0.9504, 0.6862], ["Si", 0.1997, 0.4838, 0.4874], ["Si", 0.3837, 0.1861, 0.7548], ["N", 0.6579, 0.1544, 0.4575], ["O", 0.5131, 0.4408, 0.4914], ["O", 0.2611, 0.9663, 0.5209], ["O", 0.8941, 0.8636, 0.8916], ["O", 0.9371, 0.2502, 0.615], ["Si", 0.5422, 0.823, 0.5776], ["Si", 0.1722, 0.2615, 0.5284], ["O", 0.3734, 0.8183, 0.4713], ["O", 0.7053, 0.7707, 0.4816], ["O", 0.4491, 0.3143, 0.9497], ["Si", 0.9174, 0.8579, 0.9395], ["Si", 0.3504, 0.7654, 0.852], ["O", 0.8954, 0.2536, 0.8522], ["O", 0.366, 0.0441, 0.7504], ["Si", 0.5264, 0.2948, 0.8305], ["O", 0.1148, 0.1434, 0.9835], ["O", 0.3695, 0.5674, 0.6449], ["O", 0.1371, 0.5502, 0.8563], ["O", 0.0915, 0.1225, 0.642], ["O", 0.0622, 0.8978, 0.6478], ["O", 0.6558, 0.0159, 0.8265], ["Si", 0.7729, 0.3206, 0.8635], ["Si", 0.1621, 0.8231, 0.7991], ["O", 0.1985, 0.9788, 0.9361], ["Si", 0.771, 0.7867, 0.5256], ["N", 0.204, 0.5761, 0.9418], ["O", 0.0016, 0.7471, 0.9529], ["O", 0.8331, 0.7106, 0.7456], ["O", 0.2834, 0.8594, 0.824], ["O", 0.9795, 0.0508, 0.4813], ["O", 0.2718, 0.4213, 0.4494], ["O", 0.0423, 0.5075, 0.5689], ["O", 0.032, 0.2913, 0.5339], ["O", 0.0929, 0.3784, 0.9076], ["O", 0.8493, 0.7332, 0.8361], ["Si", 0.9373, 0.0136, 0.5272], ["Si", 0.5526, 0.9633, 0.9404], ["Si", 0.7889, 0.562, 0.5591], ["O", 0.4765, 0.0708, 0.6581], ["Si", 0.8371, 0.2851, 0.6497], ["O", 0.6256, 0.6299, 0.8718], ["O", 0.8224, 0.4452, 0.9791], ["N", 0.7163, 0.5872, 0.7883], ["O", 0.3832, 0.6321, 0.8371], ["Si", 0.3885, 0.9249, 0.5044], ["O", 0.4249, 0.9867, 0.9627], ["O", 0.4507, 0.4888, 0.5698], ["O", 0.0453, 0.8296, 0.8251], ["O", 0.8553, 0.4213, 0.6589], ["O", 0.2, 0.2026, 0.4832], ["O", 0.8584, 0.1221, 0.5456], ["O", 0.2573, 0.2194, 0.9133], ["O", 0.9069, 0.2435, 0.9632], ["Si", 0.181, 0.4884, 0.8988], ["Si", 0.9187, 0.1207, 0.871], ["O", 0.6772, 0.2577, 0.9817], ["O", 0.7948, 0.5896, 0.6083], ["O", 0.8501, 0.6713, 0.5353], ["O", 0.2465, 0.7578, 0.6435], ["O", 0.9763, 0.9799, 0.9565], ["O", 0.3139, 0.4325, 0.8956], ["O", 0.7479, 0.0697, 0.7505], ["O", 0.468, 0.8886, 0.5426], ["Si", 0.303, 0.6857, 0.9318], ["O", 0.5286, 0.87, 0.689], ["Si", 0.6603, 0.5359, 0.8333], ["O", 0.6427, 0.0307, 0.9718], ["O", 0.4417, 0.2594, 0.869], ["O", 0.1574, 0.2628, 0.8396], ["Si", 0.4234, 0.1998, 0.6633], ["O", 0.3247, 0.4058, 0.8163], ["O", 0.0546, 0.9862, 0.5539], ["O", 0.6024, 0.8931, 0.765], ["O", 0.2553, 0.242, 0.7659], ["O", 0.2321, 0.3951, 0.5261], ["N", 0.6561, 0.2371, 0.8479], ["N", 0.2077, 0.1661, 0.5676], ["O", 0.5806, 0.6883, 0.732], ["O", 0.1266, 0.4362, 0.7843], ["O", 0.6422, 0.6109, 0.9823], ["O", 0.4927, 0.2811, 0.6312], ["Si", 0.7524, 0.5151, 0.6486], ["Si", 0.2919, 0.9299, 0.7346], ["Si", 0.135, 0.2509, 0.8886], ["Si", 0.5416, 0.7161, 0.8991], ["O", 0.1314, 0.5561, 0.6448], ["Si", 0.7111, 0.9685, 0.784], ["O", 0.2617, 0.7516, 0.8909], ["O", 0.6417, 0.4405, 0.631], ["O", 0.808, 0.8527, 0.9727], ["Si", 0.992, 0.0208, 0.6508], ["Si", 0.7966, 0.0797, 0.7042], ["O", 0.8874, 0.8625, 0.4365], ["O", 0.9676, 0.5824, 0.7963], ["Si", 0.3884, 0.5901, 0.5958], ["Si", 0.9883, 0.4273, 0.5324], ["O", 0.5758, 0.912, 0.6139], ["O", 0.5969, 0.3265, 0.559], ["Si", 0.8499, 0.6611, 0.7939], ["O", 0.2397, 0.6223, 0.7101], ["O", 0.8512, 0.3493, 0.4537], ["O", 0.7894, 0.091, 0.8923], ["Si", 0.1814, 0.214, 0.6183], ["N", 0.73, 0.225, 0.6162], ["O", 0.4777, 0.2234, 0.7902], ["N", 0.5758, 0.8111, 0.9403], ["O", 0.7548, 0.3359, 0.9122], ["Si", 0.5221, 0.8157, 0.7343], ["Si", 0.1036, 0.5637, 0.8065], ["O", 0.9451, 0.0177, 0.84], ["Si", 0.15, 0.4944, 0.6005], ["O", 0.2893, 0.2035, 0.6496], ["Si", 0.0846, 0.0626, 0.9428], ["Si", 0.1933, 0.0158, 0.5611], ["N", 0.3735, 0.8019, 0.7442], ["O", 0.4639, 0.7099, 0.5904]]}, "definitions": "The barrier for holes is the channel's valence edge less the insulator's, and that for electrons is the insulator's conduction edge less the channel's. By our own rule, the glass's valence edge passes over one filled level for every 20 anions, which in oxides usually puts it 0.2 to 0.7 eV under the highest, and with nitrogen can put it further. Its conduction edge passes over up to as many empty levels that are spread over fewer than ten atoms.", "notes_on_the_results": {"why_null": "Most of this design's stacks have no gap, so charge can cross their interfaces and pin the line-up. The mean barriers are left null, as are those of each stack with no gap."}, "run_times": ["r²SCAN and HSE06 on the channel's crystal in our DFT code (8 atoms): 44 s on 16 vCPUs (Intel Xeon).", "melt, quench and vibrations of the glass with PET-MAD, 6 runs (119 atoms): 1,652 to 2,579 s each on 4 vCPUs (AMD EPYC).", "r²SCAN relaxation of the glass in our DFT code, 6 runs (119 atoms): 101 to 241 s each on 16 vCPUs (AMD EPYC, Intel Xeon).", "levels of the glass in our DFT code, once with HSE06 and twice with dielectric-dependent PBE0, 6 runs (119 atoms): 208 to 285 s each on 16 vCPUs (AMD EPYC).", "melt and quench of the insulator on the channel with PET-MAD, 10 runs (248 atoms): 564 to 1,825 s each on 16 vCPUs (AMD EPYC, Intel Xeon).", "r²SCAN relaxation of the stack in our DFT code, 10 runs (248 atoms): 279 to 970 s each on 16 vCPUs (AMD EPYC, Intel Xeon)."]}